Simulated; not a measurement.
{"formula": "Mn2PtGa", "space_group": "P4/mmm", "property": "magnetic ground state among collinear orders", "method": {"name": "r²SCAN", "program": "dft", "known_error": "On metals of V to Ni other than oxides and halides in our tests, it told rightly whether a magnet has a net moment or is an antiferromagnet in 82 of 96, made strong magnets' net moments 14% too large on average, and gave moments to 13 of 22 that have no magnetic order. Its competing phases and elements may have used any of our builds. Put on one zero, their energies agreed within 0.13 meV per atom in nine of ten, but about one magnetic run in fifty ended in another state."}, "notes": ["The moments are spins alone, and a site's is that within a sphere whose radius is about 0.4 of its atom's shortest bond.", "The values with spin–orbit coupling rest on a further run, with no atom moved and the spins started along c. All the others leave it out.", "Plain r²SCAN's moments in the antiferromagnetic metals that we tested were about right where the measured ones are large, but 1 to 2 μB too high where those are about 2 μB or less. Plain r²SCAN also gives moments, small or large, to many metals that have no magnetic order.", "r²SCAN's large moments on Mn made several metals' volumes over 5% too large in our tests."], "caution": "Some of these results are doubtful; see the notes after them.", "values": {"magnetic_order": "antiferromagnetic", "kind_of_order_is_decided_in_this_method": true, "net_moment_μB_per_formula_unit": 0.0, "site_moments_μB": {"Mn": [3.84, -3.84], "Ga": [0.08, -0.08, 0.0]}, "with_spin_orbit": {"sizes_of_spin_moments_μB": {"Mn": 3.83}}, "without_it_on_the_same_k_points": {"sizes_of_spin_moments_μB": {"Mn": 3.84}}, "list_of_orders": [{"order": "the ground state's order (spins opposed in half of the Mn–Mn pairs at 2.74 Å and 1/3 at 3.87 Å)", "energy_meV_per_magnetic_atom": -72}, {"order": "spins opposed in all of the Mn–Mn pairs at 2.74 Å and 1/3 at 3.87 Å", "energy_meV_per_magnetic_atom": -67}, {"order": "spins opposed in none of the Mn–Mn pairs at 2.74 Å and 1/3 at 3.87 Å", "energy_meV_per_magnetic_atom": -65}, {"order": "parallel spins", "energy_meV_per_magnetic_atom": 0}]}, "structure": {"cell": {"a": 3.886, "c": 3.854}, "sites": [["Mn", "2e", 0, 0.5, 0.5], ["Pt", "1a", 0, 0, 0], ["Ga", "1c", 0.5, 0.5, 0]], "relaxed_in": "r²SCAN", "starting_structure": "a calculated one from the Alexandria database"}, "ground_state": {"method": "r²SCAN", "program": "dft", "energy_above_hull_meV_per_atom": 0}, "notes_on_the_results": {"notes": ["By their coarse meshes of k-points, the list's energies can be several meV off.", "Spins are opposed in half of the Mn–Mn pairs at 2.75 Å and in none at 3.85 Å.", "This is the lowest state found from nine collinear starts. The list's distances and energies, per Mn, are from rougher runs with fewer k-points, on the structure relaxed from parallel spins. With the two compared states relaxed and with the full k-points, this state lies 76 meV per Mn below parallel spins. The list leaves out further states, from +32 up.", "In its magnetic order, a distortion shifts atoms by up to 0.02 Å, which is averaged out in the structure that is given."]}}